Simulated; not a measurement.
{"formula": "YbMnSi", "space_group": "Pnma", "property": "Bader charges", "method": {"name": "r²SCAN, with Bader's analysis of the density", "program": "our DFT code", "known_error": "In our tests on over 100 crystals, our DFT code's and VASP's mean charges of an element differed by 0.01 e in the median, and by about 0.3 e at most, in perchlorates, where our DFT code's match a calculation with all the electrons."}, "notes": ["A Bader charge is not an oxidation state: in a salt it's usually smaller, and in an alloy it also counts how the atoms share the space.", "Our own script averages the atoms' charges, and gives any maximum of the density on a bond between two like atoms of a non-metal or metalloid to those atoms.", "Electrons between the atoms, as in an electride, count as an atom's unless the density has a maximum there.", "The values leave out spin–orbit coupling.", "The remaining notes are on the crystal's structure and ground state.", "r²SCAN binds trivalent Yb too weakly, by about 0.6 eV for each Yb atom beyond its usual error, and divalent YbCl₂ by 0.4, in our tests against measurement. It also puts Yb's filled 4f levels too high, which narrows the gap of a compound of divalent Yb or closes it.", "r²SCAN can give a metal moments that are too large, or that the real one lacks, and can choose the wrong order.", "r²SCAN's large moments on Mn made several metals' volumes over 5% too large in our tests."], "caution": "The crystal's structure or ground state is in some doubt; see the notes after the results.", "values": {"mean_charges_e": {"Yb": 1.33, "Mn": 0.27, "Si": -1.6}, "mean_basin_volumes_Å3": {"Yb": 16.3, "Mn": 15.7, "Si": 25.4}}, "structure": {"cell": {"a": 7.057, "b": 4.204, "c": 7.734}, "sites": [["Yb", "4c", 0.0131, 0.25, 0.1858], ["Mn", "4c", 0.1425, 0.25, 0.5649], ["Si", "4c", 0.2817, 0.25, 0.8892]], "relaxed_in": "r²SCAN", "starting_structure": "a measured one from the Crystallography Open Database"}, "ground_state": {"method": "r²SCAN", "program": "our DFT code", "energy_above_hull_meV_per_atom": null, "magnetic_order": "antiferromagnetic"}, "notes_on_the_results": {"notes": ["The remaining notes are on the crystal's structure and ground state.", "Its volume ends 7% larger than in the measured structure from which it began, which is beyond the usual error.", "Learned potentials relaxed some other structures of this formula and put them higher, and DFT didn't calculate them, so one may still be lower."]}, "run_times": {"this_property": ["Our DFT code, r²SCAN single point with Bader charges (12 atoms, 400 k-points, spin-polarised): 2.2 min on 16 vCPUs (AMD EPYC)."]}}